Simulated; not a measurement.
{"formula": "C16H16ClNO2S", "space_group": "P-1", "property": "Bader charges", "method": {"name": "r²SCAN+rVV10, with Bader's analysis of the density", "program": "our DFT code", "known_error": "In our tests on over 100 crystals, our DFT code's and VASP's mean charges of an element differed by 0.01 e in the median, and by about 0.3 e at most, in perchlorates, where our DFT code's match a calculation with all the electrons."}, "notes": ["Sites are numbered by element in the order of the structure's list, and are given only where an element's atoms differ by 0.05 e or more.", "A Bader charge is not an oxidation state: in a salt it's usually smaller, and in an alloy it also counts how the atoms share the space.", "Our own script averages the atoms' charges, and gives any maximum of the density on a bond between two like atoms of a non-metal or metalloid to those atoms.", "The remaining notes are on the crystal's structure and ground state.", "In a crystal of molecules, the gap in r²SCAN+rVV10 was typically 35 to 45% narrower than by G₀W₀ in our tests."], "values": {"mean_charges_e": {"C": 0.02, "H": 0.09, "O": -1.38, "N": -1.34, "S": 2.63, "Cl": -0.25}, "charges_of_unlike_sites_e": {"C1": -0.02, "C2": 0.0, "C3": -0.03, "C4": -0.02, "C5": 0.01, "C6": -0.04, "C7": 0.04, "C8": -0.03, "C9": -0.03, "C10": 0.44, "C11": -0.02, "C12": -0.24, "C13": -0.03, "C14": -0.02, "C15": -0.17, "C16": 0.46, "H1": 0.08, "H2": 0.01, "H3": 0.02, "H4": 0.03, "H5": 0.09, "H6": 0.05, "H7": 0.05, "H8": 0.11, "H9": 0.44, "H10": 0.05, "H11": 0.05, "H12": 0.04, "H13": 0.1, "H14": 0.06, "H15": 0.08, "H16": 0.13}, "mean_basin_volumes_Å3": {"C": 10.6, "H": 6.3, "O": 18.0, "N": 13.8, "S": 6.9, "Cl": 30.1}}, "structure": {"cell": {"a": 7.258, "b": 10.052, "c": 10.692, "alpha": 88.64, "beta": 78.26, "gamma": 70.77}, "sites": [["C", "2i", 0.0707, 0.2185, 0.1241], ["C", "2i", 0.0662, 0.8662, 0.8431], ["C", "2i", 0.0726, 0.9371, 0.7287], ["C", "2i", 0.1877, 0.878, 0.9246], ["C", "2i", 0.1984, 0.6419, 0.2421], ["C", "2i", 0.203, 0.0121, 0.6941], ["C", "2i", 0.2063, 0.5968, 0.3649], ["C", "2i", 0.2872, 0.3823, 0.7857], ["C", "2i", 0.2835, 0.5444, 0.1389], ["C", "2i", 0.3008, 0.455, 0.3888], ["C", "2i", 0.3169, 0.955, 0.8925], ["C", "2i", 0.3257, 0.0199, 0.7765], ["C", "2i", 0.3762, 0.4036, 0.1607], ["C", "2i", 0.3858, 0.3587, 0.2837], ["C", "2i", 0.3891, 0.2684, 0.6826], ["C", "2i", 0.3936, 0.2889, 0.5567], ["H", "2i", -0.0287, 0.9354, 0.6674], ["H", "2i", 0.0612, 0.266, 0.0318], ["H", "2i", 0.0357, 0.3026, 0.197], ["H", "2i", 0.1261, 0.4248, 0.7904], ["H", "2i", 0.1276, 0.7528, 0.2288], ["H", "2i", 0.181, 0.8285, 1.0158], ["H", "2i", 0.2251, 0.1522, 0.121], ["H", "2i", 0.2105, 0.0629, 0.6036], ["H", "2i", 0.2355, 0.4985, 0.5803], ["H", "2i", 0.3112, 0.3428, 0.8788], ["H", "2i", 0.2785, 0.5785, 0.0424], ["H", "2i", 0.3474, 0.4695, 0.7695], ["H", "2i", 0.41, 0.9624, 0.9571], ["H", "2i", 0.4427, 0.3266, 0.0811], ["H", "2i", 0.4585, 0.2482, 0.2979], ["H", "2i", 0.47, 0.2026, 0.4862], ["O", "2i", 0.3584, 0.9825, 0.3878], ["O", "2i", 0.4049, 0.8892, 0.1653], ["N", "2i", 0.3055, 0.418, 0.5141], ["S", "2i", 0.4892, 0.9006, 0.2748], ["Cl", "2i", 0.1006, 0.7191, 0.4935]], "relaxed_in": "r²SCAN+rVV10", "starting_structure": "a measured one from the Crystallography Open Database"}, "ground_state": {"method": "r²SCAN+rVV10", "program": "our DFT code", "energy_above_hull_meV_per_atom": 225, "magnetic_order": "none"}, "notes_on_the_results": {"notes": ["The remaining notes are on the crystal's structure and ground state.", "Its volume ends 10% smaller than in the measured structure from which it began. The calculation leaves out thermal and zero-point expansion."]}, "run_times": {"this_property": ["Our DFT code, r²SCAN+rVV10 single point with Bader charges (74 atoms, 60 k-points): 74 s on 16 vCPUs (Intel Xeon)."]}}